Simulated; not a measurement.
{"formula": "Tl2CuHgCl6", "space_group": "C2/m", "property": "Bader charges", "method": {"name": "r²SCAN+U+rVV10 (U = 3 eV on Cu), with Bader's analysis of the density", "program": "our DFT code", "known_error": "In our tests on over 100 crystals, our DFT code's and VASP's mean charges of an element differed by 0.01 e in the median, and by about 0.3 e at most, in perchlorates, where our DFT code's match a calculation with all the electrons."}, "notes": ["Sites are numbered by element in the order of the structure's list, and are given only where an element's atoms differ by 0.05 e or more.", "A Bader charge is not an oxidation state: in a salt it's usually smaller, and in an alloy it also counts how the atoms share the space.", "Our own script averages the atoms' charges, and gives any maximum of the density on a bond between two like atoms of a non-metal or metalloid to those atoms.", "The values leave out spin–orbit coupling.", "The remaining notes are on the crystal's structure and ground state.", "In our tests on five chlorides and bromides, the gap in r²SCAN with a U was up to 1.5 eV too narrow.", "r²SCAN+U+rVV10 can choose the wrong magnetic order, or give one to a crystal that really has none.", "Where Cu is beyond divalent, the gap and the moments can be false: r²SCAN with a U gave both to LaCuO₃, whose films are paramagnetic metals (Wang et al., arXiv:2504.07369, 2025)."], "values": {"mean_charges_e": {"Tl": 0.78, "Cu": 1.0, "Hg": 0.91, "Cl": -0.58}, "charges_of_unlike_sites_e": {"Cl1": -0.5, "Cl2": -0.61}, "mean_basin_volumes_Å3": {"Tl": 31.2, "Cu": 11.1, "Hg": 21.5, "Cl": 28.0}}, "structure": {"cell": {"a": 11.72, "b": 6.889, "c": 7.664, "beta": 121.61}, "sites": [["Tl", "4i", 0.272, 0, 0.7856], ["Cu", "2a", 0, 0, 0], ["Hg", "2d", 0, 0.5, 0.5], ["Cl", "4i", 0.2666, 0, 0.3514], ["Cl", "8j", 0.045, 0.234, 0.8326]], "relaxed_in": "r²SCAN+U+rVV10 (U = 3 eV on Cu)", "starting_structure": "a calculated one from the Alexandria database"}, "ground_state": {"method": "r²SCAN+U+rVV10", "program": "our DFT code", "energy_above_hull_meV_per_atom": 16, "magnetic_order": "antiferromagnetic"}, "run_times": {"this_property": ["Our DFT code, r²SCAN+U+rVV10 single point with Bader charges (20 atoms, 90 k-points, spin-polarised): 82 s on 16 vCPUs (Intel Xeon)."]}}